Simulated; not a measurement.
{"property": "XPS core-level shifts at a defect", "host": "silicon", "formula": "Si", "space_group": "Fd-3m", "defect": "In on a site of Si next to In on a site of Si", "symbol": "In_Si–In_Si(0)", "charge": 0, "series": ["Core-level shifts of In in silicon", "Core-level shifts of the host's atoms around a guest on a site of Si next to In on a site of Si in silicon"], "method": "Every value is calculated by DFT, and not measured, in the plane-wave PAW program VASP 6.6.1. The cell has 216 sites, on a lattice from r²SCAN in our DFT code, with one mean-value k-point, a cutoff of 320 eV and the PAW files In_d and Si_GW. The start is the lowest state of this charge in an earlier search of many sites, shapes and spins, in r²SCAN and HSE06. Its relaxation is in the meta-GGA r²SCAN, as a closed shell. That state's bonds, charges and core levels are used to choose at most three atoms, within 5.5 Å of the defect. On that structure, r²SCAN, the screened hybrid HSE06 and the GGA PBEsol give each one's binding energy as the difference of two total energies (ΔSCF), without and with a whole core hole. Its electron leaves the cell, the valence electrons relax, and the atoms and the other core electrons are held. The hole has no spin, and there is no spin–orbit coupling. Such an energy holds a constant of the PAW file, so only its shift is given, from a reference in the same supercell. Our own code aligns each cell with the perfect one by its far atoms' core levels, and takes out the potential of a charged defect's images, as Kumagai and Oba's point charges (Phys. Rev. B 89, 195205) in the crystal's calculated static permittivity. The warm-ups start from neutral atoms' density, which in a charged cell draws a harmless warning from VASP's mixer (BRMIX).", "definitions": "A positive shift is to a higher binding energy. It's that between two peaks of one sample, with one Fermi level, in the limit of few defects. A defect that moves the Fermi level also moves all the peaks together, which isn't counted. A charged defect's own potential is counted, with no screening by free carriers or by a nearby defect of the other sign. The initial-state part is from the Kohn–Sham core level in the ground state, and the screening part is the rest, which is negative where the electrons screen the hole better than at the reference. The final state is the one that an SCF with a closed shell reached, and there are no satellites, widths or intensities. Few atoms lie beside a dilute defect, so a shift doesn't show that its peak could be seen. A small v is a vacancy.", "lab_check": "This method missed its lab check, whose mark was a mean miss of 25%. On 36 shifts of a host's atom with one or two known bonds changed, r²SCAN's mean miss was 0.63 eV, or 56% of the measured shifts' mean size (59% in HSE06 and 52% in PBEsol). Of the 34 that were measured at 0.3 eV or more, it gave 33 the right sign and 1 almost no shift, but it gave the smaller shift of Si–H in silicon the wrong sign. All are lines of O, C, Si, Ge or As, so no metal's line was checked, and none was measured at a lone defect in a bulk crystal. They are of the same bond at a surface, at an interface or in a film, where its strain, screening and charge differ. Our shift was too large in 13 of the 14 where our defect was charged (mostly O–H), and too small in 15 of the 22 where it was neutral. On 6 shifts between two forms of a guest, mostly in heavily doped or implanted samples, r²SCAN's mean miss was 2.55 eV (89%), with every sign right. Most of that miss is from two shifts in SiO₂ between forms of opposite charge, which it made about 2.5 times too large.", "known_error": "In our tests in r²SCAN, a cell about twice as large moved 35 shifts at 16 charged defects by a mean 0.02 eV (1.5% of their mean size) and at most 0.08, and 12 shifts at 6 neutral ones by a mean 0.04 eV (6%) and at most 0.15, at a deep defect in silicon. A cutoff of 600 eV with harder PAW files for the light elements moved 20 shifts by a mean 0.01 eV (0.7%). Like atoms' core levels in the perfect cells differ by up to 0.04 eV, and mostly by under 0.01, so a shift of under 0.1 eV means little. Searching 61 defects again, with three times the random moves, found a lower state at 7 of their 183 stable charges (4%).", "notes": ["With one k-point, atoms that should be alike beside a deep defect in silicon can differ in their places and shifts, and the most shifted of them is the one given. ", "In our tests on a few gas molecules, the frozen core of this PAW file for Si made Si 2p shifts about 10% larger than all-electron ΔSCF's in PySCF with bonds to F or Cl, and about 20% with bonds to O."], "lines": [{"line": "In 3d", "atom": "In1", "which": "the defect's own In", "neighbours_in_r²SCAN": "3 Si at 2.49 to 2.50 Å and 1 In at 3.00 Å", "against": "the line of In_Si(-1) in the same crystal", "note": "With the hole the far atoms feel only part of the charge that they do of a hole in the perfect crystal (56% in r²SCAN and 69% in HSE06). So some charge may have fallen towards that hole, or another final state may lie close by, and this shift is less sure.", "shift_eV": {"r²SCAN": 0.97, "HSE06": 1.1}, "no_value": {"PBEsol": "With the core hole, the far atoms feel about half of the usual charge or less, by a rough test of ours. So unless a filled defect level is only polarised, the valence band may have given the defect much of an electron, leaving a hole spread over the cell, whose energy this cell can't give."}, "agreement_between_methods": "The two methods agree on the sign. They span 0.13 eV, or 13% of their mean size.", "parts_in_r²SCAN_eV": {"initial_state": 1.05, "screening": -0.08}, "alignment_and_images_included_in_r²SCAN_eV": 0.23, "reference_sites_in_r²SCAN": [{"neighbours": "4 Si at 2.52 Å"}]}, {"line": "Si 2p", "atom": "Si3", "which": "the Si whose bonds the defect changes most, or one of several such, which is on or near a site of its own, 2.5 Å from the nearest part of the defect", "neighbours_in_r²SCAN": "3 Si at 2.33 to 2.36 Å and 1 In at 2.49 Å", "against": "the line of Si in the perfect crystal", "shift_eV": {"r²SCAN": -0.37, "HSE06": -0.36, "PBEsol": -0.33}, "agreement_between_methods": "The three methods agree on the sign. They span 0.04 eV, or 11% of their mean size.", "parts_in_r²SCAN_eV": {"initial_state": -0.27, "screening": -0.1}, "alignment_and_images_included_in_r²SCAN_eV": 0.04, "reference_sites_in_r²SCAN": [{"neighbours": "4 Si at 2.36 Å"}]}], "structure_in_r²SCAN": {"shape": "One In lies 0.32 Å from a 4-fold site of Si, with 3 Si at 2.49 to 2.50 Å and 1 In at 3.00 Å. One In lies 0.32 Å from a 4-fold site of Si, with 3 Si at 2.49 to 2.50 Å and 1 In at 3.00 Å. Those two atoms are 3.00 Å apart.", "largest_force_eV_per_Å": 0.03, "triplet_above_the_closed_shell_at_this_structure_and_k_point_eV": 0.63, "nearest_and_most_shifted_atoms": {"columns": "atom, x, y and z (Å from the defect's middle), and initial-state shift (eV; In 3d and Si 2p) from its own site in the perfect crystal, or for one of the defect's own atoms from its reference", "rows": ["In1 -0.870 0.857 0.870 +1.05", "In2 0.870 -0.857 -0.870 +1.05", "Si3 2.144 0.869 -2.144 -0.27", "Si4 -2.144 -0.869 2.144 -0.27", "Si5 2.129 -2.128 0.876 -0.23", "Si6 -2.129 2.128 -0.876 -0.23", "Si7 -0.876 -2.127 -2.129 -0.23", "Si8 0.876 2.127 2.129 -0.23", "Si9 -3.411 3.409 0.650 +0.11", "Si10 -0.650 3.409 3.411 +0.11", "Si11 3.411 -3.409 -0.650 +0.11", "Si12 0.650 -3.409 -3.411 +0.11", "Si13 -3.422 0.647 3.422 +0.07", "Si14 3.422 -0.647 -3.422 +0.07", "Si15 3.467 2.104 -0.681 -0.05", "Si16 -3.467 -2.104 0.681 -0.05"]}, "references": {"In_Si(-1)": "One In lies on a 4-fold site of Si, with 4 Si at 2.52 Å."}, "primitive_cell_Å": ["0.0000 2.7221 -2.7221", "-2.7221 -2.7221 0.0000", "0.0000 2.7221 2.7221"], "supercell_matrix": [[-3, -6, -3], [-3, 0, 3], [-3, 0, -3]], "nearest_image_Å": 16.3}, "run_times": ["r²SCAN relaxation in VASP, with core levels and a triplet's single point, 2 runs (216 atoms): 699 to 1,654 s each on 16 vCPUs (AMD EPYC, Intel Xeon).", "r²SCAN relaxation of the perfect cell in VASP, with core levels and Bader charges (216 atoms): 466 s on 16 vCPUs (AMD EPYC).", "r²SCAN single point in VASP, and its Bader charges in critic2 (216 atoms): 447 s on 16 vCPUs (Intel Xeon).", "r²SCAN single points without a core hole and with each, in VASP, from a semilocal warm-up, 3 runs (216 atoms): 488 to 3,348 s each on 16 vCPUs (AMD EPYC, Intel Xeon).", "HSE06 single point without a core hole, in VASP, from a semilocal warm-up, 3 runs (216 atoms): 1,251 to 1,464 s each on 16 vCPUs (AMD EPYC).", "HSE06 single point with a core hole, in VASP, from a semilocal warm-up, 4 runs (216 atoms): 870 to 1,362 s each on 16 vCPUs (AMD EPYC, Intel Xeon).", "PBEsol single points without a core hole and with each, in VASP, from a semilocal warm-up, 3 runs (216 atoms): 297 to 792 s each on 16 vCPUs (AMD EPYC).", "PBEsol single point without a core hole, in VASP, from a semilocal warm-up (216 atoms): 156 s on 16 vCPUs (AMD EPYC)."]}